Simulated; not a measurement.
{"formula": "BaMn3(PO4)3", "space_group": "Imma", "property": "relaxed structure and formation energy", "method": {"name": "r²SCAN+U (U = 1.7 eV on Mn)", "program": "dft", "known_error": "On oxides and halides with a U in our tests, it missed measured formation enthalpies by 0.03 eV per atom and volumes by 1% on average. Its competing phases and elements may have used any of our builds. Put on one zero, their energies agreed within 0.13 meV per atom in nine of ten, but about one magnetic run in fifty ended in another state."}, "notes": ["A learned potential took the relaxation's first steps, and DFT finished it. No distortion of lower symmetry was looked for, except any that an order of spins or orbitals brings, so the crystal may be unstable against one.", "The hull is built from a list of measured and predicted phases of these elements, in the same method. Most of those were relaxed by a learned potential and then loosely by DFT, which in a few left the potential's cell as it was.", "The energies of the metals with a U, and of O₂, F₂ and Cl₂, each have a shift that is fitted to measured formation enthalpies.", "A label such as Mn1 counts that element's sites, in the structure's order.", "The formation energy is relative to bcc Ba, Mn's fitted energy, black P (measured enthalpies usually start from red P or else from white P, which lies higher) and O₂'s fitted energy.", "Our list of phases has no other structure of this formula, so none was compared.", "In our tests on oxides of divalent Mn or Ni, the gap in r²SCAN with a U was mostly too narrow, by up to 1.8 eV.", "r²SCAN+U can choose the wrong magnetic order, or give one to a crystal that really has none."], "caution": "Some of these results are doubtful; see the notes after them.", "values": {"formation_energy_eV_per_atom": -2.614, "energy_above_hull_meV_per_atom": 0, "band_gap_eV": 0.34, "gap_is_direct": true, "least_direct_gap_eV": 0.34, "density_g_per_cm3": 3.98, "volume_Å3_per_atom": 12.9, "magnetic_order": "ferromagnetic", "kind_of_order_is_decided_in_this_method": false, "net_moment_μB_per_formula_unit": 14.0, "dimensions_of_bonding": 3, "is_polar": false, "nearest_neighbours_Å": {"P–O": 1.52, "Mn–O": 1.97, "Ba–O": 2.74}, "neighbours": {"Ba": "8 O (2 at 2.74 and 6 at 2.78 Å)", "Mn1": "6 O (4 at 1.97 and 2 at 2.24 Å) [MnO₆ octahedron, uneven bonds, angles 86 to 94°]", "Mn2": "6 O (2 at 2.15, 2 at 2.19 and 2 at 2.20 Å) [MnO₆ octahedron, angles 67 to 107°]", "P1 and P2": "4 O at 1.52 to 1.58 Å", "O1 and O4": "1 P at 1.52 Å, 1 Mn at 2.20 to 2.24 Å (P–O–Mn 137 to 141°) and 1 Ba at 2.74 to 2.78 Å", "O2": "1 P at 1.56 Å, 2 Mn at 2.15 Å and 1 Ba at 2.78 Å", "O3": "1 P at 1.58 Å and 2 Mn at 1.97 and 2.19 Å"}, "shortest_distances_of_other_pairs_Å": {"Mn–Mn": 3.3, "Ba–Mn": 3.93}, "lowest_mixture_of_other_formulas": [{"formula": "BaMn3(P2O7)2", "space_group": "P2_1/c", "share_of_atoms": 0.534, "formation_energy_eV_per_atom": -2.633}, {"formula": "BaMnP2O7", "space_group": "P-1", "share_of_atoms": 0.297, "formation_energy_eV_per_atom": -2.8, "structure_is_from": "the Materials Project"}, {"formula": "Mn7O8(PO4)", "space_group": "I4_1/acd", "share_of_atoms": 0.135, "formation_energy_eV_per_atom": -2.173, "structure_is_by_analogy": true}, {"formula": "BaMn8O16", "space_group": "P-1", "share_of_atoms": 0.034, "formation_energy_eV_per_atom": -2.064, "structure_is_by_analogy": true}], "energy_above_that_mixture_meV_per_atom": -13}, "measured": ["Measured at an unlisted temperature: a = 10.304 Å, b = 14.016 Å and c = 6.713 Å (Assani et al., Acta Crystallographica E, 2013; COD 2238576). The relaxed volume is 1.2% larger. In the measured cell, the relaxed fractional coordinates put every atom within 0.03 Å of its measured place.", "Measured: volume 12.76 Å³/atom (296 K, diffraction)."], "structure": {"cell": {"a": 10.407, "b": 14.005, "c": 6.729}, "sites": [["Ba", "4e", 0, 0.25, 0.3871], ["Mn", "4a", 0, 0, 0], ["Mn", "8g", 0.25, 0.6322, 0.25], ["P", "4e", 0, 0.25, 0.8995], ["P", "8g", 0.25, 0.0707, 0.25], ["O", "8h", 0, 0.1598, 0.0263], ["O", "8i", 0.1183, 0.25, 0.7581], ["O", "16j", 0.1381, 0.0018, 0.7999], ["O", "16j", 0.2113, 0.1304, 0.4287]], "relaxed_in": "r²SCAN+U (U = 1.7 eV on Mn)", "before_relaxation": {"source": "a measured one from the Crystallography Open Database", "space_group": "Imma", "cell": {"a": 10.304, "b": 14.016, "c": 6.713}, "sites": [["Ba", "4e", 0, 0.25, 0.385], ["Mn", "4a", 0, 0, 0], ["Mn", "8g", 0.25, 0.6324, 0.25], ["P", "4e", 0, 0.25, 0.8968], ["P", "8g", 0.25, 0.0709, 0.25], ["O", "8h", 0, 0.16, 0.0237], ["O", "8i", 0.1185, 0.25, 0.7553], ["O", "16j", 0.1366, 0.0007, 0.8017], ["O", "16j", 0.2105, 0.1304, 0.4279]]}}, "notes_on_the_results": {"notes": ["Another state ties with parallel spins, which are shown by convention.", "Through its 8 O, Ba shares edges with 4 Mn and 2 P, and corners with 2 Mn and 4 P. Through its 6 O, Mn1 shares corners with 2 Ba, 4 Mn (Mn–O–Mn 120°) and 6 P. Through its 6 O, Mn2 shares edges with 2 Ba, 1 Mn and 1 P, and corners with 2 Mn (Mn–O–Mn 120°) and 4 P. Through its 4 O, P1 shares edges with 2 Ba, and corners with 6 Mn. Through its 4 O, P2 shares an edge with 1 Mn, and corners with 2 Ba and 4 Mn.", "The relaxed crystal is itself among the listed phases, one from the Materials Project, and the Materials Project or the COD lists a sample in its space group.", "The magnetic order is undecided, since the lowest states are too close to rank with confidence.", "The gap depends on the order: in r²SCAN+U and on the same k-points, another state, with opposed spins and no net moment, has a gap that is 0.09 eV wider.", "Occupations of the d shells' natural orbitals, out of 1 for each spin, with U = 1.7 eV on Mn: Mn1, majority 1.00 × 2, 0.99 × 2, 0.52 and minority 0.20, 0.12, 0.07, 0.04, 0.03; Mn2, majority 1.00 × 3, 0.98, 0.97 and minority 0.09, 0.08, 0.03, 0.02 × 2.", "The electrons with a U may settle in several states, and this is the lowest that a search found in this cell.", "The band gap is direct, at the zone-boundary point k = (0, 1, 0). Both edges of the gap belong to the majority spin. Here k is in the reciprocal axes of the conventional cell."]}, "run_times": {"relaxation_and_ground_state": ["The learned potential PET-OMat, first guess at the structure, which DFT may not use (38 atoms): 9 s on 4 vCPUs (AMD EPYC).", "r²SCAN+U single point, 28 runs (spin-polarised): from 14 s (38 atoms, 24 k-points) to 1.8 min (76 atoms, 48 k-points) on 16 vCPUs (AMD EPYC), summing to 17 min.", "r²SCAN+U single point, 2 runs (38 atoms, 16 k-points, spin-polarised, light settings): 22 to 25 s each on 4 vCPUs (AMD EPYC).", "r²SCAN+U search for the lowest filling of the orbitals, 2 runs (38 atoms, 9 k-points, spin-polarised, light settings): 34 to 50 s each on 4 vCPUs (AMD EPYC).", "r²SCAN+U relaxation, 5 runs (spin-polarised): from 32 s (38 atoms, 45 k-points, 7 steps) to 96 s (76 atoms, 24 k-points, 7 steps) on 16 vCPUs (AMD EPYC), summing to 5.5 min.", "r²SCAN+U single point with band energies, 2 runs (38 atoms, 96 k-points, spin-polarised): 34 s (bands at 15 k-points) and 56 s (bands at 54 k-points) on 16 vCPUs (AMD EPYC).", "Together these used 6.4 vCPU-hours."]}}